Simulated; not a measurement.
{"material": "amorphous La₀.₇Al₀.₃O₀.₉₁N₀.₃₉ on monolayer MoTe₂", "family": "amorphous insulators on monolayer channels", "design": {"channel": "MoTe2", "host": "La", "guest": "Al", "share": 0.3, "nitrogen": 0.3}, "what": "one cell of amorphous La₀.₇Al₀.₃O₀.₉₁N₀.₃₉", "formula": "Al13La30N17O39", "method": "Quenched from the melt with the learned potential PET-MAD, which also gave the vibrations, and relaxed with its cell in r²SCAN (our DFT code). The gap with vibrations is from one snapshot, so its difference from the gap at rest is noisy. A gap is at Γ. It passes over one filled level for every 20 anions, and up to as many empty ones that are spread over fewer than ten atoms. The optical permittivity is from r²SCAN in VASP.", "check_against_measurements": {"summary": "This method failed its check, against 20 barriers for holes by photoemission on MoS₂ and WS₂ of one or more layers. A change of insulator was 1.31 eV off (root mean square), where 0.5 was allowed and predicting no change gives 1.28. The values were 1.0 eV off, and the worst, one each of TiO₂ and ZnO, 2.5 eV. Three changes of channel on silica were 0.95 eV off, against 0.57. Six conduction edges by internal photoemission were from 0.4 eV too low to 1.4 eV too high. These figures are from before hydrogen was tethered to the anions in the melt. The channel's gap, which the barrier for electrons subtracts, is unchecked, as are the density, the permittivity and the bonds.", "properties": {}}, "caveats": ["By our own rule, a cell is partly crystallised if its cations' strongest Bragg peak is over half a perfect crystal's. Glassy ones have 0.15 to 0.4 of it, and some lie between.", "The hybrid's gaps of these glasses can miss those of real films by about 2 eV either way. Silica's is 9.9 eV against a measured 8.9 (Afanas'ev and Stesmans, 2000)."], "quench_ps": 13.8, "partly_crystallised": false, "density_g_cm3": 5.222, "optical_permittivity_zz": 4.52, "gap_ev": {"r2scan": 2.455, "hse06": 3.212, "dielectric_dependent_pbe0": 3.731, "dielectric_dependent_pbe0_with_vibrations": 3.628}, "cations": {"Al": {"anions_around": 4.0, "median_bond_angstrom": 1.829}, "La": {"anions_around": 5.767, "median_bond_angstrom": 2.479}}, "largest_force_left_ev_angstrom": 0.036, "structure_from_learned_potential": {"lattice_angstrom": [[11.962, 0.0, 0.0], [0.0, 11.962, 0.0], [0.0, 0.0, 11.962]], "sites_fractional": [["Al", 0.1751, 0.7357, 0.7754], ["Al", 0.5418, 0.9482, 0.1176], ["Al", 0.4023, 0.3522, 0.75], ["La", 0.2692, 0.6948, 0.5032], ["La", 0.1641, 0.1654, 0.8613], ["O", 0.4962, 0.4184, 0.6536], ["O", 0.1622, 0.5051, 0.09], ["Al", 0.6516, 0.0492, 0.9718], ["O", 0.9048, 0.2892, 0.0624], ["O", 0.2965, 0.456, 0.7698], ["O", 0.4766, 0.8255, 0.8043], ["N", 0.5441, 0.0981, 0.0751], ["O", 0.1643, 0.5261, 0.4881], ["Al", 0.1579, 0.915, 0.8982], ["O", 0.9669, 0.6153, 0.2583], ["N", 0.2094, 0.0508, 0.571], ["O", 0.1165, 0.2453, 0.6818], ["O", 0.2761, 0.2857, 0.5014], ["La", 0.7034, 0.0701, 0.655], ["N", 0.6261, 0.8917, 0.9952], ["La", 0.5079, 0.95, 0.3897], ["O", 0.6186, 0.8983, 0.2344], ["Al", 0.9445, 0.6527, 0.6601], ["O", 0.8261, 0.1313, 0.2322], ["La", 0.7419, 0.7718, 0.1106], ["N", 0.6758, 0.9193, 0.5247], ["La", 0.1183, 0.441, 0.6815], ["La", 0.777, 0.9871, 0.3585], ["O", 0.1017, 0.8658, 0.1842], ["O", 0.8575, 0.8615, 0.2393], ["La", 0.6027, 0.4746, 0.9834], ["O", 0.6868, 0.6633, 0.6179], ["O", 0.1345, 0.8797, 0.7491], ["La", 0.3445, 0.9391, 0.6984], ["N", 0.2565, 0.2422, 0.0097], ["La", 0.3195, 0.4465, 0.9968], ["La", 0.8752, 0.2422, 0.8646], ["La", 0.7474, 0.2704, 0.3805], ["O", 0.4274, 0.5981, 0.9291], ["N", 0.0504, 0.0162, 0.9372], ["La", 0.2935, 0.4258, 0.3694], ["O", 0.6966, 0.3139, 0.1713], ["O", 0.0887, 0.6438, 0.7043], ["La", 0.9881, 0.4786, 0.4055], ["La", 0.7312, 0.4691, 0.5964], ["La", 0.4344, 0.1552, 0.911], ["La", 0.0625, 0.6735, 0.0742], ["O", 0.9205, 0.5507, 0.0162], ["La", 0.0956, 0.3165, 0.117], ["N", 0.5012, 0.36, 0.3744], ["N", 0.3224, 0.0368, 0.3355], ["Al", 0.726, 0.6782, 0.7682], ["O", 0.3018, 0.7278, 0.6989], ["O", 0.9054, 0.8182, 0.0123], ["O", 0.1221, 0.3584, 0.3013], ["N", 0.356, 0.2047, 0.7193], ["O", 0.8772, 0.061, 0.7317], ["La", 0.4989, 0.252, 0.2067], ["La", 0.9616, 0.9954, 0.1175], ["La", 0.9064, 0.8703, 0.8336], ["N", 0.6807, 0.582, 0.1373], ["N", 0.4616, 0.4316, 0.1395], ["O", 0.4716, 0.3453, 0.8827], ["O", 0.9326, 0.294, 0.4248], ["O", 0.7786, 0.1198, 0.9991], ["Al", 0.7899, 0.2118, 0.1178], ["La", 0.459, 0.6057, 0.7377], ["La", 0.0033, 0.8041, 0.3508], ["La", 0.4906, 0.2531, 0.5264], ["O", 0.9291, 0.519, 0.5886], ["N", 0.9072, 0.787, 0.5908], ["O", 0.2883, 0.9923, 0.8907], ["La", 0.0787, 0.1714, 0.3869], ["N", 0.9665, 0.0035, 0.4169], ["N", 0.866, 0.6258, 0.7904], ["O", 0.4073, 0.8895, 0.1287], ["O", 0.6955, 0.2722, 0.578], ["N", 0.7244, 0.8338, 0.7612], ["La", 0.249, 0.0063, 0.1652], ["Al", 0.6052, 0.8909, 0.8387], ["Al", 0.8918, 0.5031, 0.8792], ["La", 0.8338, 0.4829, 0.1708], ["N", 0.1869, 0.7632, 0.9287], ["O", 0.9968, 0.3976, 0.8393], ["O", 0.7587, 0.4665, 0.3991], ["O", 0.3871, 0.6038, 0.3869], ["N", 0.5998, 0.051, 0.8238], ["O", 0.6247, 0.5974, 0.8312], ["Al", 0.2409, 0.1944, 0.6132], ["Al", 0.748, 0.8067, 0.6002], ["O", 0.3731, 0.8792, 0.5156], ["Al", 0.2591, 0.965, 0.4542], ["La", 0.0171, 0.9713, 0.5988], ["La", 0.5507, 0.5328, 0.2908], ["La", 0.3874, 0.7777, 0.9731], ["O", 0.1648, 0.8468, 0.4482], ["O", 0.5972, 0.126, 0.3978], ["O", 0.0924, 0.1299, 0.1979], ["O", 0.7759, 0.4022, 0.8793]]}, "structure_after_r2scan": {"lattice_angstrom": [[12.318, 0.191, -0.169], [0.191, 11.178, 0.221], [-0.169, 0.221, 12.436]], "sites_fractional": [["Al", 0.1786, 0.7436, 0.7731], ["Al", 0.5315, 0.9248, 0.131], ["Al", 0.3772, 0.3506, 0.7487], ["La", 0.3018, 0.7168, 0.4748], ["La", 0.1489, 0.2224, 0.8361], ["O", 0.428, 0.4547, 0.6513], ["O", 0.1931, 0.4986, 0.1272], ["Al", 0.64, 0.0429, 0.0007], ["O", 0.9096, 0.2417, 0.0922], ["O", 0.2508, 0.4148, 0.7901], ["O", 0.4767, 0.86, 0.7991], ["N", 0.525, 0.0881, 0.087], ["O", 0.1573, 0.5895, 0.4371], ["Al", 0.148, 0.9322, 0.8912], ["O", 0.961, 0.5962, 0.2373], ["N", 0.1968, 0.0702, 0.5363], ["O", 0.1165, 0.2768, 0.6494], ["O", 0.2677, 0.3381, 0.4976], ["La", 0.6855, 0.0972, 0.6702], ["N", 0.6048, 0.8759, 0.0068], ["La", 0.5315, 0.9603, 0.4056], ["O", 0.6151, 0.8793, 0.2458], ["Al", 0.9524, 0.6481, 0.6802], ["O", 0.8472, 0.1218, 0.2769], ["La", 0.7498, 0.7699, 0.1155], ["N", 0.689, 0.9393, 0.545], ["La", 0.1581, 0.4743, 0.6286], ["La", 0.7963, 0.9525, 0.3728], ["O", 0.1057, 0.8389, 0.1742], ["O", 0.8763, 0.8475, 0.2432], ["La", 0.5991, 0.4564, 0.9731], ["O", 0.6971, 0.6659, 0.6271], ["O", 0.1345, 0.901, 0.7443], ["La", 0.3271, 0.9703, 0.6931], ["N", 0.2504, 0.2542, 0.9996], ["La", 0.3164, 0.4563, 0.9884], ["La", 0.8594, 0.1881, 0.8996], ["La", 0.7437, 0.2738, 0.3913], ["O", 0.431, 0.6098, 0.9034], ["N", 0.0304, 0.0311, 0.9259], ["La", 0.2697, 0.4541, 0.3187], ["O", 0.7011, 0.2945, 0.1919], ["O", 0.0891, 0.6411, 0.7253], ["La", 0.9794, 0.4734, 0.3952], ["La", 0.7721, 0.4757, 0.5944], ["La", 0.413, 0.1494, 0.9318], ["La", 0.0693, 0.6634, 0.0692], ["O", 0.9641, 0.5053, 0.0122], ["La", 0.0949, 0.3073, 0.1086], ["N", 0.4729, 0.3901, 0.3576], ["N", 0.3632, 0.068, 0.3312], ["Al", 0.7339, 0.6533, 0.7765], ["O", 0.2942, 0.7307, 0.6899], ["O", 0.909, 0.8025, 0.0149], ["O", 0.099, 0.3463, 0.2961], ["N", 0.3469, 0.1967, 0.6968], ["O", 0.8607, 0.0738, 0.7316], ["La", 0.4933, 0.2367, 0.2241], ["La", 0.9716, 0.9853, 0.1125], ["La", 0.9006, 0.8702, 0.838], ["N", 0.6856, 0.5754, 0.1141], ["N", 0.4625, 0.4294, 0.1192], ["O", 0.4571, 0.3399, 0.8697], ["O", 0.9256, 0.2776, 0.4463], ["O", 0.7694, 0.074, 0.058], ["Al", 0.795, 0.1838, 0.155], ["La", 0.4772, 0.6386, 0.7287], ["La", 0.038, 0.7838, 0.3405], ["La", 0.4726, 0.3026, 0.5169], ["O", 0.9583, 0.5381, 0.5772], ["N", 0.9039, 0.8031, 0.6479], ["O", 0.2781, 0.0001, 0.8874], ["La", 0.0515, 0.1516, 0.3731], ["N", 0.9741, 0.9569, 0.4311], ["N", 0.8665, 0.576, 0.7838], ["O", 0.404, 0.8588, 0.1318], ["O", 0.676, 0.2981, 0.5767], ["N", 0.7178, 0.8186, 0.7855], ["La", 0.2593, 0.9745, 0.1979], ["Al", 0.6082, 0.8969, 0.8547], ["Al", 0.9023, 0.4612, 0.8899], ["La", 0.8352, 0.4612, 0.1456], ["N", 0.1832, 0.7672, 0.9217], ["O", 0.9872, 0.3317, 0.8614], ["O", 0.7799, 0.4759, 0.4058], ["O", 0.3735, 0.6329, 0.3381], ["N", 0.6312, 0.0667, 0.8537], ["O", 0.6309, 0.5618, 0.8139], ["Al", 0.2332, 0.2157, 0.5868], ["Al", 0.7505, 0.8178, 0.631], ["O", 0.3861, 0.9059, 0.5208], ["Al", 0.285, 0.9994, 0.4406], ["La", 0.0032, 0.9892, 0.6091], ["La", 0.5321, 0.5512, 0.249], ["La", 0.3823, 0.7951, 0.9579], ["O", 0.2159, 0.8775, 0.3772], ["O", 0.5939, 0.1466, 0.3933], ["O", 0.1033, 0.1057, 0.1966], ["O", 0.7839, 0.3833, 0.9352]]}, "run_times": ["r²SCAN and HSE06 on the channel in our DFT code, 2 runs (3 to 12 atoms): 17 to 235 s each on 16 vCPUs (AMD EPYC, Intel Xeon).", "melt, quench and vibrations of the glass with PET-MAD, 6 runs (99 atoms): 1,739 to 2,345 s each on 4 vCPUs (AMD EPYC).", "r²SCAN relaxation of the glass in our DFT code, 6 runs (99 atoms): 188 to 431 s each on 16 vCPUs (AMD EPYC).", "levels of the glass in our DFT code, once with HSE06 and twice with dielectric-dependent PBE0, 6 runs (99 atoms): 230 to 363 s each on 16 vCPUs (AMD EPYC).", "melt and quench of the film with PET-MAD, 16 runs (150 atoms): 1,892 to 2,724 s each on 4 vCPUs (AMD EPYC).", "relaxation of the sheet on the film with PET-MAD and D3, 16 runs (186 atoms): 389 to 907 s each on 4 vCPUs (AMD EPYC).", "r²SCAN+rVV10 relaxation of the stack in our DFT code, 16 runs (186 atoms): 154 to 288 s each on 16 vCPUs (AMD EPYC, Intel Xeon)."]}